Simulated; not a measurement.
{"formula": "TlLuTe2", "space_group": "R-3m", "property": "point defect", "of": {"defect": "Pm on Lu's site"}, "method": {"name": "r²SCAN+rVV10 supercell at one k-point, searched from several starting structures in PBEsol, corrected for its size, and set against HSE06's band edges, with the 4f electrons of Pm held in the core, as many as Pm³⁺ has", "program": "VASP 6.6.1, with our DFT code for the band edges and the permittivity, and pydefect 0.10.1 for the correction", "known_error": "This sort of defect wasn't checked systematically, but donors' levels deeper than 0.1 eV were 0.4 eV from measured ones on average, and anion vacancies' 0.6 eV; any level at which the 4f shell of Pm gains or loses an electron is missing, and so is any charge that needs one; formation energies were 0.5 eV off for Schottky and Frenkel pairs, nearly all in halides, and a like calculation of neutral oxygen vacancies was 0.8 eV off."}, "notes": ["Charges from +2 to −2 were calculated, in a supercell of 48 atoms whose images lie 12.1 Å apart. There, at one mean-value k-point, away from Γ, VASP relaxed 14 defect structures with PBEsol, and then, with r²SCAN+rVV10, the best at each charge that the defect held. A relaxation stops, often at its first step in the second functional, once it is predicted to gain under 4 meV more in the first or 8 meV in the second, and that gain is counted. One that runs out of steps may have up to 50 meV left. The size correction (after Kumagai and Oba) uses a static permittivity of 19 to 23 by axis.", "The 4f electrons of Pm are held in the core, so any band edge, level or trapping that they would bring is left out.", "An electron that might trap itself beside it wasn't sought. Only the nearest neighbours are listed, so longer bonds may be left out.", "The remaining notes are on the crystal's structure and ground state.", "Without spin–orbit coupling, a narrow gap in r²SCAN+rVV10 of a compound of Sb, Te, Hg or Tl can be too wide as well as too narrow.", "With spin–orbit coupling a gap in r²SCAN+rVV10 is usually too narrow, so it needn't be nearer the real one than the gap without."], "values": {"host_band_gap_eV": 0.96, "stable_charges": [0], "transition_levels": [], "formation_energy_with_fermi_level_at_valence_band_top_eV": {"0": 0.09}, "formation_energy_with_fermi_level_in_mid_gap_eV": 0.09, "growth_for_these_energies": {"favours_the_defect": "most", "chemical_potentials_from_elements_at_0_K_eV": {"Pm": -2.27, "Lu": -1.87}, "in_equilibrium_with": ["solid TlPmTe₂ (structure by analogy)"]}}, "structure": {"cell": {"a": 4.336, "c": 24.289}, "sites": [["Tl", "3a", 0, 0, 0], ["Lu", "3b", 0, 0, 0.5], ["Te", "6c", 0, 0, 0.2369]], "relaxed_in": "r²SCAN+rVV10", "starting_structure": "a calculated one from the Materials Project"}, "ground_state": {"method": "r²SCAN+rVV10", "program": "our DFT code", "energy_above_hull_meV_per_atom": 0, "magnetic_order": "none"}, "notes_on_the_results": {"notes": ["Aligned by the mean electrostatic potential, HSE06's valence-band top lies 0.07 eV below r²SCAN+rVV10's, and its conduction-band bottom 0.16 eV above r²SCAN+rVV10's, whose gap is 0.73 eV with the supercell's settings. These values leave out spin–orbit coupling, which narrows the ground state's gap by 0.14 eV. Unless it is said below, a deep level stays put while those edges move, so its depth changes by that edge's shift.", "The defect is neutral at every Fermi level, with no level in the gap.", "At a charge of 0, it has 6 Te at 3.12 Å, where Lu had 6 Te at 3.03 Å."]}, "run_times": {"this_property": ["Our DFT code, r²SCAN single point, 2 runs (4 atoms): 6 s (81 k-points) and 7 s (338 k-points) on 4 vCPUs.", "Our DFT code, r²SCAN single point with band energies, 2 runs (4 atoms, 196 k-points): 7 s (bands at 14 k-points) and 10 s (bands at 99 k-points) on 4 vCPUs.", "Our DFT code, HSE06 single point with band energies (4 atoms, 108 k-points, bands at 3 k-points): 43 s on 16 vCPUs (Intel Xeon).", "Our DFT code, r²SCAN single point with band energies (4 atoms, 196 k-points, bands at 4 k-points): 11 s on 4 vCPUs (Intel Xeon).", "Our DFT code, r²SCAN DFPT Γ-point phonons, permittivity and Born charges with their ground state (4 atoms, 108 k-points, 256-point k-mesh for the density and further k-points of its own for the field's response): 3.2 min on 4 vCPUs (Intel Xeon).", "pydefect, finite-size charge corrections, 11 runs: 2 to 3 s each on 4 vCPUs (AMD EPYC), summing to 23 s.", "Its runs, timed or not, include those on the perfect crystal, and any on an element, but not those behind its hull of competing phases."]}}